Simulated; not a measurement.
{"formula": "LiGaO2", "space_group": "Pna2_1", "property": "the band gap in LAK, TASK, mTASK or HLE17, semilocal stand-ins for a hybrid", "method": {"name": "a meta-GGA made for gaps, starting from the crystal as relaxed in r²SCAN", "program": "VASP 6.6.1", "settings": {"functional": "HLE17"}, "run_in": "HLE17", "in_general": "Each meta-GGA is self-consistent on the ground state's structure and magnetic order, without spin–orbit coupling. In our tests against measured gaps, mean errors for s–p semiconductors and wide-gap insulators were: TASK +0.1 and −0.5 eV, mTASK +0.4 and +0.5, LAK −0.2 and −2.4, HLE17 −0.3 and −1.7, and r²SCAN −0.6 and −2.5. All were low for oxides with empty d shells, and TASK averaged −0.7 in oxides and fluorides. VASP gives the levels, and our own scripts find the band edges. Any check in GPAW calls Libxc through a wrapper of our own for LAK and HLE17, and makes some of its PAW files afresh.", "caveats": ["HLE17's authors scaled its exchange and correlation empirically, partly to match semiconductors' measured band gaps, and this crystal may have been among those used."]}, "values": {"band_gap_in_HLE17_in_eV": 4.46, "excess_of_the_least_direct_gap_over_the_band_gap_in_HLE17_in_eV": 0}, "structure": {"cell": {"a": 5.394, "b": 6.35, "c": 5.007}, "sites": [["Li", "4a", 0.0821, 0.1243, 0], ["Ga", "4a", 0.0828, 0.6261, -0.0042], ["O", "4a", 0.07, 0.6133, 0.6258], ["O", "4a", 0.0911, 0.1374, 0.6053]], "relaxed_in": "r²SCAN", "starting_structure": "a measured one from the Crystallography Open Database"}, "notes_on_the_results": {"notes": ["Band gap in HLE17, by VASP, on the structure that r²SCAN gave: 4.46 eV, direct, at Γ.", "Band gap in r²SCAN itself, by our DFT code in the ground state: 3.97 eV, direct, at Γ."]}, "run_times": {"this_calculation": ["VASP, HLE17 ground state and band-edge search (16 atoms, 54 k-points): 2.2 min on 16 vCPUs (Intel Xeon)."]}}